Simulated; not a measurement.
{"formula": "Na4Y3MoO8", "space_group": "R-3m", "property": "altermagnetism and spin splitting", "method": {"name": "r²SCAN+U (U = 2.7 eV on Mo)", "program": "dft", "known_error": "Its classing of a given order agreed with a second analysis for all 137 antiferromagnets in our tests, so it is as sure as the calculated order and structure."}, "notes": ["These values belong to the calculated collinear order, which may well not be the real one, and another order would have others.", "The remaining notes are on the crystal's structure and ground state.", "The gap in r²SCAN+U may be too narrow, but a U on Mo or W can also open a gap in a crystal that is really a metal.", "r²SCAN+U can choose the wrong magnetic order, or give one to a crystal that really has none."], "values": {"is_altermagnet": false, "largest_spin_moment_within_a_sphere_μB": 1.85}, "structure": {"cell": {"a": 6.684, "c": 16.432}, "sites": [["Na", "3a", 0, 0, 0], ["Na", "9e", 0.5, 0, 0], ["Y", "9d", 0.5, 0, 0.5], ["Mo", "3b", 0, 0, 0.5], ["O", "6c", 0, 0, 0.238], ["O", "18h", 0.1622, 0.8378, 0.5711]], "relaxed_in": "r²SCAN+U (U = 2.7 eV on Mo)", "starting_structure": "a calculated one from the Alexandria database"}, "ground_state": {"method": "r²SCAN+U", "program": "dft", "energy_above_hull_meV_per_atom": 26, "magnetic_order": "antiferromagnetic"}, "notes_on_the_results": {"notes": ["In the calculated order, spins are opposed in 2/3 of the Mo–Mo pairs at 6.68 Å and in 2/3 at 6.70 Å. The real crystal's pattern can be another.", "It isn't an altermagnet, since a translation takes one spin's atoms to the other's, which makes the two spins' bands the same at every k-point. None of the orders that were searched is one."]}}